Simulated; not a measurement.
{"material": "amorphous SiO₂/largely crystalline HfO₂ with an oxide layer of 50% Bi and 50% Rb", "family": "dipole layers between amorphous silica and largely crystalline hafnia", "design": {"dopant": "Rb", "codopant": "Bi", "share": 50}, "added_cations_1e14_per_cm2": {"Bi": 3.63, "Rb": 3.63}, "method": "Learned potentials made this structure. NEP89 quenched the two films, and PET-MAD relaxed them, and then, with every mass set to 25 u, melted the middle of the stack at 5000 K, held it at 3200 K for 4.5 ps, cooled it to 1400 K in 9 ps and then to 100 K, and relaxed it. r²SCAN at 500 eV (PAW, Γ point, dipole correction) then relaxed it for up to 12 steps, towards 0.12 eV/Å. Atoms tagged 0 stayed where the potentials put them, and those tagged 2 moved as one body. The undoped stacks' and crystalline oxides' values were calculated beforehand in the DFT code, with the same PAW files. A threshold shift is the vacuum step of a blank, which is the same stack with a layer of HfO₂, less this stack's.", "check_against_measurements": "This method missed its check: for six elements, differences between mean shifts were 0.32 V off, where 0.25 was allowed and predicting no change gives 0.44. That supports a large change's direction, and not its size. The other quantities are unchecked. No measured shift was compared for Bi. No measured shift was compared for Rb.", "limits": "There is no silicon channel, gate metal or fixed charge, and the layer was put at the interface by hand. The potentials have no explicit long-range electrostatics. PET-MAD's energies favour large dipoles more than r²SCAN's do, so it probably exaggerates differences between layers. The slab's free faces can set its gap. The melt's height is fixed by an assumed volume for each oxide, which the added thickness mostly repeats.", "note": "This is one small glass. Its step scatters from glass to glass by 0.6 to 1.2 V, depending on the layer, so only the mean of many is a prediction. A state's shares are as the DFT code divides it among the atoms, and another division would give other shares.", "zero_of_the_shifts": "The blank only adds HfO₂ to HfO₂, which should shift nothing, yet its vacuum step lies 0.26 ± 0.05 V from that of the stack with no layer, for an unknown cause. So the zero of these shifts is unsure by about that much, and those from the blank were mostly more negative than the measured ones.", "threshold_shift_of_all_cells_V": {"mean": -1.422, "standard_error": 0.084, "cells": 125, "mean_from_the_stack_with_no_layer": -1.171}, "r2SCAN": {"vacuum_step_hafnia_less_silica_eV": 0.198, "slab_gap_eV": 3.794, "highest_filled_state_shares": {"O": 0.81, "Si": 0.0, "Hf": 0.05, "Rb": 0.0, "Bi": 0.14}, "lowest_empty_state_shares": {"O": 0.54, "Si": 0.09, "Hf": 0.04, "Rb": 0.05, "Bi": 0.29}, "threshold_shift_V": -2.121, "largest_force_left_eV_per_angstrom": 0.167, "dopants": {"Bi": {"effective_coordination_number": 4.54, "oxygen_bond_angstrom": 2.219, "share_of_its_oxygens_on_Si": 0.06, "share_of_its_oxygens_on_Hf": 0.94}, "Rb": {"effective_coordination_number": 5.67, "oxygen_bond_angstrom": 2.936, "share_of_its_oxygens_on_Si": 0.64, "share_of_its_oxygens_on_Hf": 0.41}}, "Si_O_Si_bridges": 46, "oxygens_on_one_Si": 4, "O_O_bonds": 0}, "structure_from_the_learned_potentials": {"cell_angstrom": [10.5, 10.5, 30.0], "elements": "O O O O O Si O Si O O O O Si O Si O Si O Si O O O O Si O Si Si Si O Si O O O Si O Si Si O Si Si O O Si O O Si O Si O O O O O O O Si Si O O O O Si O O O O O O Si O O Si O O O O Hf O Hf Hf Hf Hf O O O O O O O Hf O O O O O O Hf O Hf Hf O O O O O O Hf O O O O Hf O Hf O O O Hf O Hf O O O O Hf O O O O O Hf Hf Hf O O Hf Hf O O Hf O Hf Hf Hf Rb Bi Rb Rb O Bi O O O O O Rb Bi O O Bi", "tags": "1110100010101001100111111110100100011111110100100011001110100000010000101121112222212122212111212212111121221121212122222211221222121111121121121111111111111111", "positions_angstrom": [[4.109, 2.029, 10.307], [2.586, 7.762, 10.208], [5.803, 5.872, 11.68], [7.817, 4.798, 8.26], [9.644, 6.234, 16.759], [1.522, 1.25, 6.509], [5.402, 3.393, 8.003], [4.64, 0.647, 6.64], [6.085, 10.318, 13.292], [2.52, 8.545, 5.689], [4.124, 4.763, 10.011], [1.077, 5.396, 6.99], [4.418, 0.541, 9.726], [9.558, 6.74, 8.221], [8.636, 4.002, 7.103], [9.571, 1.001, 9.825], [3.029, 7.723, 11.783], [3.071, 0.876, 6.395], [10.462, 2.067, 8.862], [3.264, 6.138, 12.118], [1.9, 8.371, 12.727], [7.583, 6.777, 9.972], [3.682, 1.08, 12.732], [9.707, 5.53, 11.813], [0.173, 1.582, 12.151], [0.288, 8.292, 12.622], [5.691, 9.435, 12.013], [1.106, 8.886, 6.406], [8.245, 5.967, 12.42], [4.436, 5.568, 6.008], [0.708, 10.421, 5.946], [0.604, 3.023, 10.012], [4.964, 9.688, 6.006], [10.241, 6.297, 6.801], [1.336, 2.779, 5.903], [7.31, 0.896, 13.594], [4.387, 5.114, 11.568], [8.278, 0.614, 12.233], [3.648, 2.366, 11.884], [9.682, 0.506, 11.442], [10.4, 4.207, 12.435], [9.449, 5.026, 10.291], [2.011, 4.146, 6.536], [10.253, 9.5, 11.65], [1.316, 8.785, 8.033], [4.153, 4.334, 8.487], [2.248, 3.224, 11.978], [5.995, 3.208, 6.478], [0.04, 7.7, 6.023], [4.352, 5.691, 7.628], [0.069, 6.871, 11.833], [10.192, 8.23, 14.115], [7.597, 3.036, 6.373], [9.241, 5.176, 6.134], [3.031, 10.208, 9.604], [0.721, 3.008, 11.626], [7.105, 6.778, 11.523], [9.753, 3.099, 7.844], [6.906, 8.308, 11.94], [5.626, 4.54, 5.614], [3.855, 8.33, 7.928], [4.02, 8.399, 6.298], [4.667, 7.1, 5.562], [5.421, 1.825, 5.874], [1.115, 1.322, 8.054], [5.563, 10.302, 10.628], [2.792, 3.655, 7.889], [5.012, 0.698, 8.224], [2.661, 8.774, 8.95], [3.067, 4.83, 5.494], [4.594, 3.691, 12.309], [8.626, 5.834, 9.189], [3.94, 10.445, 18.988], [7.591, 7.715, 18.867], [2.321, 1.998, 24.505], [0.814, 2.705, 18.714], [4.239, 9.165, 20.547], [4.291, 7.909, 18.867], [7.571, 8.395, 24.078], [2.319, 5.809, 22.983], [0.57, 8.396, 24.081], [0.571, 3.145, 24.08], [7.571, 6.922, 22.69], [2.591, 7.82, 17.106], [0.57, 9.647, 22.496], [0.891, 10.476, 18.678], [0.571, 1.674, 22.69], [5.822, 7.25, 24.504], [0.571, 4.397, 22.498], [7.149, 9.971, 16.707], [9.318, 9.689, 24.451], [3.684, 5.263, 18.675], [2.358, 8.216, 20.556], [5.796, 0.255, 20.819], [9.32, 1.998, 24.504], [7.365, 2.552, 18.72], [4.071, 8.395, 24.081], [7.57, 1.673, 22.69], [5.737, 1.411, 19.123], [5.82, 5.809, 22.982], [9.36, 5.486, 20.795], [2.35, 5.539, 20.861], [8.878, 8.918, 16.663], [5.521, 0.633, 17.127], [2.32, 7.249, 24.506], [9.353, 2.974, 20.463], [5.819, 0.56, 22.98], [9.32, 7.248, 24.506], [5.82, 5.468, 20.582], [0.706, 5.456, 18.876], [4.068, 4.395, 22.499], [4.11, 9.339, 17.257], [7.57, 9.646, 22.494], [2.357, 6.789, 19.085], [4.068, 9.645, 22.497], [2.195, 0.293, 20.902], [2.318, 9.69, 24.454], [2.32, 0.56, 22.981], [0.571, 6.923, 22.691], [9.32, 0.56, 22.979], [5.82, 1.999, 24.505], [5.82, 4.441, 24.456], [7.395, 10.38, 18.743], [9.375, 0.205, 20.728], [7.57, 3.145, 24.081], [4.07, 1.673, 22.691], [9.379, 8.147, 20.56], [4.07, 6.922, 22.694], [7.568, 4.396, 22.497], [2.317, 4.44, 24.457], [7.553, 4.017, 20.316], [9.321, 5.809, 22.981], [7.592, 9.155, 20.398], [2.342, 2.964, 20.703], [5.914, 8.199, 20.855], [2.342, 1.469, 19.276], [4.033, 4.101, 20.321], [9.32, 4.438, 24.454], [0.541, 7.95, 18.716], [0.584, 9.304, 20.379], [5.821, 9.691, 24.453], [0.627, 4.117, 20.371], [9.373, 6.617, 19.006], [4.07, 3.144, 24.082], [7.882, 3.536, 16.005], [5.92, 6.398, 18.582], [4.318, 1.942, 15.078], [7.008, 2.894, 10.849], [4.014, 2.536, 18.784], [0.956, 9.194, 16.784], [7.902, 5.122, 18.684], [2.706, 10.471, 16.471], [5.761, 2.966, 20.58], [6.933, 2.418, 13.653], [4.369, 8.53, 12.126], [1.498, 4.528, 16.473], [8.658, 7.343, 15.356], [7.84, 0.42, 15.073], [5.804, 8.572, 16.415], [9.353, 1.475, 18.942]]}, "structure_after_r2SCAN": {"cell_angstrom": [10.5, 10.5, 30.0], "elements": "O O O O O Si O Si O O O O Si O Si O Si O Si O O O O Si O Si Si Si O Si O O O Si O Si Si O Si Si O O Si O O Si O Si O O O O O O O Si Si O O O O Si O O O O O O Si O O Si O O O O Hf O Hf Hf Hf Hf O O O O O O O Hf O O O O O O Hf O Hf Hf O O O O O O Hf O O O O Hf O Hf O O O Hf O Hf O O O O Hf O O O O O Hf Hf Hf O O Hf Hf O O Hf O Hf Hf Hf Rb Bi Rb Rb O Bi O O O O O Rb Bi O O Bi", "tags": "1110100010101001100111111110100100011111110100100011001110100000010000101121112222212122212111212212111121221121212122222211221222121111121121121111111111111111", "positions_angstrom": [[4.116, 1.993, 10.359], [2.668, 7.75, 10.199], [5.861, 5.823, 11.664], [7.817, 4.798, 8.26], [10.35, 6.037, 16.371], [1.522, 1.25, 6.509], [5.402, 3.393, 8.003], [4.64, 0.647, 6.64], [6.167, 10.341, 13.26], [2.52, 8.545, 5.689], [4.134, 4.747, 10.016], [1.077, 5.396, 6.99], [4.41, 0.524, 9.729], [9.558, 6.74, 8.221], [8.636, 4.002, 7.103], [9.572, 0.973, 9.708], [3.061, 7.715, 11.786], [3.071, 0.876, 6.395], [10.462, 2.067, 8.862], [3.318, 6.131, 12.144], [1.853, 8.313, 12.658], [7.61, 6.796, 9.972], [3.741, 1.077, 12.827], [9.74, 5.494, 11.723], [0.098, 1.529, 12.084], [0.258, 8.19, 12.372], [5.703, 9.427, 12.029], [1.106, 8.886, 6.406], [8.322, 5.981, 12.386], [4.436, 5.568, 6.008], [0.708, 10.421, 5.946], [0.617, 3.006, 10.012], [4.964, 9.688, 6.006], [10.241, 6.297, 6.801], [1.336, 2.779, 5.903], [7.442, 0.91, 13.361], [4.429, 5.099, 11.57], [8.206, 0.539, 11.913], [3.668, 2.331, 11.945], [9.673, 0.441, 11.289], [10.43, 4.198, 12.409], [9.372, 4.912, 10.256], [2.011, 4.146, 6.536], [10.286, 9.45, 11.434], [1.316, 8.785, 8.033], [4.153, 4.334, 8.487], [2.23, 3.129, 12.015], [5.995, 3.208, 6.478], [0.04, 7.7, 6.023], [4.352, 5.691, 7.628], [0.146, 6.798, 11.489], [10.011, 7.975, 13.736], [7.597, 3.036, 6.373], [9.241, 5.176, 6.134], [3.008, 10.22, 9.586], [0.709, 2.951, 11.625], [7.146, 6.767, 11.528], [9.753, 3.099, 7.844], [6.884, 8.281, 11.939], [5.626, 4.54, 5.614], [3.855, 8.33, 7.928], [4.02, 8.399, 6.298], [4.667, 7.1, 5.562], [5.421, 1.825, 5.874], [1.115, 1.322, 8.054], [5.531, 10.238, 10.611], [2.792, 3.655, 7.889], [5.012, 0.698, 8.224], [2.661, 8.774, 8.95], [3.067, 4.83, 5.494], [4.571, 3.693, 12.338], [8.626, 5.834, 9.189], [4.694, 10.064, 18.508], [8.497, 7.396, 18.271], [3.066, 1.469, 24.022], [1.517, 2.232, 18.253], [4.876, 8.764, 20.027], [4.804, 7.576, 18.3], [8.315, 7.866, 23.595], [3.064, 5.28, 22.5], [1.315, 7.868, 23.598], [1.316, 2.616, 23.597], [8.316, 6.393, 22.207], [3.258, 7.469, 16.396], [1.314, 9.118, 22.013], [1.563, 10.042, 18.264], [1.316, 1.145, 22.208], [6.566, 6.721, 24.021], [1.316, 3.868, 22.015], [7.736, 9.858, 16.208], [10.063, 9.16, 23.969], [4.51, 4.89, 18.256], [3.065, 7.697, 20.14], [6.518, -0.26, 20.365], [10.064, 1.469, 24.021], [8.079, 2.154, 18.247], [4.816, 7.866, 23.599], [8.314, 1.144, 22.207], [6.449, 1.0, 18.704], [6.564, 5.28, 22.499], [10.138, 4.986, 20.318], [3.063, 5.044, 20.355], [9.48, 8.83, 16.214], [6.125, 0.418, 16.659], [3.065, 6.72, 24.024], [10.076, 2.482, 19.984], [6.564, 0.031, 22.497], [10.065, 6.719, 24.023], [6.563, 4.974, 20.243], [1.451, 4.983, 18.339], [4.813, 3.866, 22.016], [4.723, 8.976, 16.732], [8.314, 9.117, 22.012], [3.076, 6.3, 18.638], [4.813, 9.116, 22.014], [3.002, -0.228, 20.401], [3.062, 9.161, 23.972], [3.064, 0.031, 22.498], [1.315, 6.394, 22.208], [10.065, 0.032, 22.496], [6.565, 1.47, 24.022], [6.564, 3.912, 23.974], [8.002, 10.019, 18.267], [10.067, -0.284, 20.213], [8.315, 2.616, 23.598], [4.815, 1.144, 22.209], [10.13, 7.664, 20.122], [4.815, 6.393, 22.211], [8.313, 3.867, 22.014], [3.062, 3.911, 23.974], [8.289, 3.55, 19.85], [10.065, 5.28, 22.499], [8.375, 8.753, 19.863], [3.065, 2.475, 20.23], [6.626, 7.686, 20.076], [3.068, 1.026, 18.782], [4.76, 3.63, 19.856], [10.064, 3.91, 23.971], [1.315, 7.526, 18.232], [1.319, 8.819, 19.926], [6.565, 9.162, 23.971], [1.352, 3.641, 19.868], [10.14, 6.172, 18.558], [4.815, 2.616, 23.599], [8.443, 3.331, 15.677], [6.648, 6.16, 18.404], [4.601, 2.017, 15.17], [7.0, 2.886, 10.698], [4.723, 2.144, 18.327], [1.575, 8.841, 16.347], [8.575, 4.766, 18.28], [3.289, 10.222, 16.189], [6.489, 2.487, 20.146], [7.043, 2.425, 13.402], [4.36, 8.55, 12.205], [2.146, 5.028, 15.353], [8.923, 7.058, 15.341], [8.327, 0.464, 14.64], [6.486, 8.367, 15.883], [10.099, 1.035, 18.431]]}, "run_times": ["melt and quench of 2 cells with the learned potential PET-MAD, 64 runs (160 atoms): 1,852 to 6,949 s each on 4 vCPUs (AMD EPYC, Intel Xeon).", "r²SCAN relaxation, 125 runs (160 atoms): 99 to 931 s each on 16 vCPUs (AMD EPYC, Intel Xeon).", "HSE06 single point, 3 runs (160 atoms): 389 to 431 s each on 16 vCPUs (AMD EPYC)."]}